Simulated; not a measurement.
{"formula": "Mg2ScTaN4", "space_group": "P2/m", "property": "large polarons", "method": {"name": "r²SCAN, by Fröhlich's model and Feynman's solution of it, from the band masses, the Born charges and the vibrations at Γ", "program": "dft", "known_error": "In our tests on six simple semiconductors and halides, the electrons' coupling lay within 20% of the value that follows from measurements in five (listed by Devreese, arXiv:cond-mat/0004497) and was half of it in CuCl (whose measured phonon we took from memory), and holes, edges of d or f bands and compounds of Pb, Bi or Po weren't tested."}, "notes": ["The values leave out spin–orbit coupling."], "caution": "Some of these results are doubtful; see the notes after them.", "values": {"electron_frohlich_coupling": null, "electron_polaron_binding_meV": null, "electron_polaron_mass_m_e": null, "hole_frohlich_coupling": null, "hole_polaron_binding_meV": null, "hole_polaron_mass_m_e": null, "mean_longitudinal_polar_phonon_meV": null}, "structure": {"cell": {"a": 5.36, "b": 3.119, "c": 5.409, "beta": 109.32}, "sites": [["Mg", "1a", 0, 0, 0], ["Mg", "1f", 0, 0.5, 0.5], ["Sc", "1e", 0.5, 0.5, 0], ["Ta", "1g", 0.5, 0, 0.5], ["N", "2m", 0.265, 0, 0.7409], ["N", "2n", 0.2662, 0.5, 0.2662]], "relaxed_in": "r²SCAN", "starting_structure": "a calculated one from the Alexandria database"}, "ground_state": {"method": "r²SCAN", "program": "dft", "energy_above_hull_meV_per_atom": 24, "magnetic_order": "none"}, "notes_on_the_results": {"notes": ["A vibration at Γ is imaginary, at 115i cm⁻¹, so the crystal would distort. That vibration's kinetic energy is 41% Ta, 37% N and 15% Mg. The model can't be solved with that vibration. ε∞, which doesn't depend on the vibrations, is 7.92.", "The remaining notes are on the crystal's structure and ground state.", "At its size, the gap in r²SCAN is typically 20 to 40% too narrow, by our tests, and can be under half the real one."]}, "run_times": {"this_property": ["r²SCAN DFPT Γ-point phonons, permittivity and Born charges with their ground state (8 atoms, 420 k-points, further k-points of its own for the field's response): 1.9 min on 16 vCPUs (Intel Xeon).", "r²SCAN single point with band energies (8 atoms, 250 k-points, bands at 105 k-points): 14 s on 4 vCPUs (Intel Xeon).", "Together these used 31 vCPU-minutes."]}}